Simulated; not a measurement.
{"series": "CHCHCHCH* → CHCHCCH* + H*, on the clean faces of conductors", "what_changes": "the face", "about": "These values are gathered from the members' own records, and the series may have further members that aren't given here. A pair of members is compared in the methods that have both. The methods disagree on it if two put it in opposite orders, each by more than any stated margin, and it's otherwise too close to tell if one is within that margin. Signs are counted likewise. A percentage is null where the mean size is within the margin. Agreement between methods doesn't show that they're right.", "quantities": [{"quantity": "the reaction's energy, in eV", "methods_and_checks": ["Plane-wave PAW DFT. rev-vdW-DF2 made the structures and vibrations, from starts that learned potentials proposed, and r²SCAN+rVV10, optB88-vdW and RPBE are single points on those structures. optB88-vdW is close kin to rev-vdW-DF2, so their agreement shows little, and RPBE has no dispersion, so it binds large fragments too weakly. A star marks what is adsorbed. Each fragment is alone in its cell on a clean face, where a film that grows is crowded and rough. Energies are electronic, with no zero-point energy unless they say so. Against 9 binding energies of H, O and small molecules on Ru, Rh and Ir, derived from measurements, the mean absolute error was 0.33 eV (29% of the mean size) in rev-vdW-DF2, 0.49 (43%) in r²SCAN+rVV10, 0.33 (29%) in optB88-vdW and 0.29 (25%) in RPBE. In rev-vdW-DF2, all of them were too strong. RPBE's error is mostly that of NH₃ and two alkanes, which it binds too weakly or not at all. In rev-vdW-DF2, 7 differences between them of over 0.2 eV (0.61 on average) were 25% off, and 100% had the right sign. So rev-vdW-DF2 missed our pass mark (0.2 eV and 25%, with differences under 50% off and 85% right in sign). Trends between faces are barely tested. No measured case had a halogen, a precursor or a large ligand, or was on Mo or a compound."], "members": [{"member": "HfN(100)", "rev-vdW-DF2": 0.56, "r²SCAN+rVV10": 0.42, "optB88-vdW": 0.45, "RPBE": 0.38}, {"member": "hexagonal MoSi₂(10-11)", "rev-vdW-DF2": -0.34, "r²SCAN+rVV10": -0.47, "optB88-vdW": -0.34, "RPBE": -0.29}], "agreement": {"margin": 0.05, "all methods but RPBE": {"on_each_member's_sign": {"agree": 2, "disagree": 0}, "on_each_pair's_order": {"agree": 1, "disagree": 0}}, "all methods": {"on_each_member's_sign": {"agree": 2, "disagree": 0}, "on_each_pair's_order": {"agree": 1, "disagree": 0}}, "r²SCAN+rVV10 against rev-vdW-DF2": {"on_each_member's_sign": {"agree": 2, "disagree": 0}, "on_each_pair's_order": {"agree": 1, "disagree": 0}, "mean_difference": -0.135, "mean_absolute_difference_as_percent_of_the_mean_size": 30.0, "mean_absolute_difference_in_changes_between_members_as_percent_of_their_mean_size": 1.1}, "optB88-vdW against rev-vdW-DF2": {"on_each_member's_sign": {"agree": 2, "disagree": 0}, "on_each_pair's_order": {"agree": 1, "disagree": 0}, "mean_difference": -0.055, "mean_absolute_difference_as_percent_of_the_mean_size": 12.2, "mean_absolute_difference_in_changes_between_members_as_percent_of_their_mean_size": 12.2}, "RPBE against rev-vdW-DF2": {"on_each_member's_sign": {"agree": 2, "disagree": 0}, "on_each_pair's_order": {"agree": 1, "disagree": 0}, "mean_difference": -0.065, "mean_absolute_difference_as_percent_of_the_mean_size": 25.6, "mean_absolute_difference_in_changes_between_members_as_percent_of_their_mean_size": 25.6}}}, {"quantity": "the barrier, as the rise from the reactants to the highest of them, the top and the products, in eV", "methods_and_checks": ["Plane-wave PAW DFT. rev-vdW-DF2 made the structures and vibrations, from starts that learned potentials proposed, and r²SCAN+rVV10, optB88-vdW and RPBE are single points on those structures. optB88-vdW is close kin to rev-vdW-DF2, so their agreement shows little, and RPBE has no dispersion, so it binds large fragments too weakly. A star marks what is adsorbed. Each fragment is alone in its cell on a clean face, where a film that grows is crowded and rough. Energies are electronic, with no zero-point energy unless they say so. Against 15 barriers of small molecules on Ru, Rh, Ir and NiAl, derived from measurements (three are those of functionals that match molecular beams, one of them RPBE), the mean absolute error was 0.41 eV (46% of the mean size) in rev-vdW-DF2, 0.50 (55%) in r²SCAN+rVV10, 0.35 (39%) in optB88-vdW and 0.16 (18%) in RPBE. On average rev-vdW-DF2 put the 7 from the gas 0.56 eV (77%) too low, the 5 splittings on the surface 0.29 eV (31%) too low and the 3 recombinations 0.28 eV (22%) too high. In rev-vdW-DF2, 29 differences between them of over 0.2 eV (0.87 on average) were 58% off, and 86% had the right sign. So rev-vdW-DF2 missed our pass mark (0.2 eV and 25%, with differences under 50% off and 85% right in sign). RPBE met it. Trends between faces are barely tested. No measured case had a halogen, a precursor or a large ligand, or was on Mo or a silicide."], "members": [{"member": "HfN(100)", "rev-vdW-DF2": 1.35, "r²SCAN+rVV10": 1.31, "optB88-vdW": 1.32, "RPBE": 1.25}, {"member": "hexagonal MoSi₂(10-11)", "rev-vdW-DF2": 0.83, "r²SCAN+rVV10": 0.81, "optB88-vdW": 0.9, "RPBE": 0.85}], "agreement": {"margin": 0.05, "all methods but RPBE": {"on_each_member's_sign": {"agree": 2, "disagree": 0}, "on_each_pair's_order": {"agree": 1, "disagree": 0}}, "all methods": {"on_each_member's_sign": {"agree": 2, "disagree": 0}, "on_each_pair's_order": {"agree": 1, "disagree": 0}}, "r²SCAN+rVV10 against rev-vdW-DF2": {"on_each_member's_sign": {"agree": 2, "disagree": 0}, "on_each_pair's_order": {"agree": 1, "disagree": 0}, "mean_difference": -0.03, "mean_absolute_difference_as_percent_of_the_mean_size": 2.8, "mean_absolute_difference_in_changes_between_members_as_percent_of_their_mean_size": 3.8}, "optB88-vdW against rev-vdW-DF2": {"on_each_member's_sign": {"agree": 2, "disagree": 0}, "on_each_pair's_order": {"agree": 1, "disagree": 0}, "mean_difference": 0.02, "mean_absolute_difference_as_percent_of_the_mean_size": 4.6, "mean_absolute_difference_in_changes_between_members_as_percent_of_their_mean_size": 19.2}, "RPBE against rev-vdW-DF2": {"on_each_member's_sign": {"agree": 2, "disagree": 0}, "on_each_pair's_order": {"agree": 1, "disagree": 0}, "mean_difference": -0.04, "mean_absolute_difference_as_percent_of_the_mean_size": 5.5, "mean_absolute_difference_in_changes_between_members_as_percent_of_their_mean_size": 23.1}}}]}